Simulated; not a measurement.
{"formula": "ZrTi2Ni4As4", "space_group": "Pm", "property": "plasma frequency and Fermi velocity", "method": {"name": "r²SCAN", "program": "The DFT code and BoltzTraP2 26.3.1", "known_error": "In our tests on 28 metals, its plasma frequencies missed the measured ones by 13% in the median and were mostly too high, most of all in the magnets Fe and FeSn, at 1.7 and 2.6 times the measured."}, "notes": ["BoltzTraP2 interpolated the bands from 342 irreducible k-points. The sums over the Fermi surface are at 300 K, without spin–orbit coupling. The plasma frequency is Drude's, unscreened. All electrons are taken to have one mean free path λ, which isn't calculated. Correlations that make electrons heavier are left out."], "values": {"plasma_frequency_eV": 1.19, "rms_fermi_velocity_1e5_m_per_s": 1.99, "resistivity_times_mean_free_path_1e-16_ohm_m2": 74.3, "lowest_plasma_frequency_eV": 1.04, "highest_plasma_frequency_eV": 1.32, "resistivity_times_mean_free_path_along_best_axis_1e-16_ohm_m2": 62.7, "resistivity_times_mean_free_path_along_worst_axis_1e-16_ohm_m2": 98.5}, "structure": {"cell": {"a": 6.33, "b": 3.722, "c": 7.055, "beta": 89.98}, "sites": [["Zr", "1a", 0, 0, 0], ["Ti", "1a", 0.4918, 0, 0.1438], ["Ti", "1b", 0.5422, 0.5, 0.5128], ["Ni", "1a", 0.406, 0, 0.7644], ["Ni", "1a", 0.8845, 0, 0.3797], ["Ni", "1b", 0.1712, 0.5, 0.2693], ["Ni", "1b", 0.6604, 0.5, 0.8834], ["As", "1a", 0.2581, 0, 0.4558], ["As", "1a", 0.7767, 0, 0.691], ["As", "1b", 0.2913, 0.5, 0.9369], ["As", "1b", 0.7759, 0.5, 0.2067]], "relaxed_in": "r²SCAN", "starting_structure": "a calculated one from the Open Quantum Materials Database"}, "ground_state": {"method": "r²SCAN", "program": "dft", "energy_above_hull_meV_per_atom": 29, "magnetic_order": "none"}, "notes_on_the_results": {"notes": ["The plasma frequency is 1.32 eV at 3° from [101], 1.19 along b and 1.04 at 9° from [10−1], with a root mean square of 1.19. On their own k-mesh, these sums have 0.21 states per eV and atom at the Fermi level.", "The resistivity times λ is 62.7 × 10⁻¹⁶ Ω m² at 3° from [101], 69.9 along b and 98.5 at 9° from [10−1], with a harmonic mean of 74.3."]}, "run_times": {"this_property": ["r²SCAN single point with band energies, 3 runs (11 atoms, 270 k-points): from 21 s (bands at 130 k-points) to 34 s (bands at 320 k-points) on 16 vCPUs (AMD EPYC), summing to 89 s.", "BoltzTraP2, band interpolation and Boltzmann transport, 2 runs (11 atoms): 3 s (4 bands, 130 irreducible k-points) and 3 s (5 bands, 342 irreducible k-points) on 4 vCPUs (AMD EPYC).", "Together these used 24 vCPU-minutes."]}}